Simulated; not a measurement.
{"formula": "CaAgSb", "space_group": "P6_3mc", "property": "Raman spectrum", "method": {"name": "harmonic modes at Γ, from force constants by displacements in r²SCAN+rVV10, and Born charges and Raman tensors by perturbation theory in r²SCAN, with Placzek's formula for a powder's areas at 532 nm and 300 K, off resonance", "program": "The DFT code, with our own scripts for the modes, their symmetries and their areas", "known_error": "In our tests on 40 insulators, half of 110 measured Raman lines were met within 1.4%, and nine in ten within 7%; the line of largest area was the one that is measured strongest in 8 of 10 crystals (whose spectra we took from memory), and no efficiency was set against a measured one."}, "notes": ["Strongest means of largest area. Widths aren't calculated, and a narrow line may stand taller.", "Only a few kinds of bond are examined in naming a mode's motion, so it may also stretch others.", "Polar modes are given at their transverse frequencies, with only the Raman area that is scattered within about 15 cm⁻¹ of those. Their longitudinal and oblique waves scatter at other frequencies, and are left out of the lines, the total and the shares.", "Stability away from Γ wasn't calculated.", "The values leave out spin–orbit coupling.", "The remaining notes are on the crystal's structure and ground state.", "With spin–orbit coupling a gap in r²SCAN+rVV10 is usually too narrow, so it needn't be nearer the real one than the gap without."], "caution": "Some of these results are doubtful; see the notes after them.", "structure": {"cell": {"a": 4.718, "c": 7.642}, "sites": [["Ca", "2a", 0, 0, 0], ["Ag", "2b", "1/3", "2/3", 0.1928], ["Sb", "2b", "1/3", "2/3", 0.7847]], "relaxed_in": "r²SCAN+rVV10", "starting_structure": "a calculated one from the Open Quantum Materials Database"}, "values": {"lines_allowed_by_symmetry": 7, "strongest_line_cm-1": 148, "strongest_line_percent_of_area": 45, "strongest_line_efficiency_1e-9_per_cm_per_sr": 8700, "total_efficiency_1e-9_per_cm_per_sr": 19000, "lines": [{"frequency_cm-1": 72, "symmetry": "E2", "area_percent_of_strongest": "<1", "kinetic_energy_and_motion": "Ag 62%, Sb 38%"}, {"frequency_cm-1": 75, "symmetry": "A1", "area_percent_of_strongest": 70, "kinetic_energy_and_motion": "Ag 58%, Sb 39%; stretches Ag–Sb"}, {"frequency_cm-1": 124, "symmetry": "E2", "area_percent_of_strongest": 15, "kinetic_energy_and_motion": "Sb 41%, Ca 39%, Ag 20%; stretches Ag–Sb"}, {"frequency_cm-1": 139, "symmetry": "E1", "area_percent_of_strongest": 9, "kinetic_energy_and_motion": "Ag 60%, Sb 33%; stretches Ag–Sb"}, {"frequency_cm-1": 148, "symmetry": "A1", "area_percent_of_strongest": 100, "kinetic_energy_and_motion": "Ca 82%, Sb 16%"}, {"frequency_cm-1": 173, "symmetry": "E1", "area_percent_of_strongest": 21, "kinetic_energy_and_motion": "Ca 78%, Sb 22%"}, {"frequency_cm-1": 173, "symmetry": "E2", "area_percent_of_strongest": 8, "kinetic_energy_and_motion": "Ca 61%, Sb 22%, Ag 18%"}], "optical_modes_by_where_symmetry_allows_them": {"Raman": "3E2", "Raman and infrared": "2A1 + 2E1", "neither Raman nor infrared": "3B1"}, "mean_electronic_permittivity": 13.72}, "ground_state": {"method": "r²SCAN+rVV10", "program": "dft", "energy_above_hull_meV_per_atom": 6, "magnetic_order": "none"}, "notes_on_the_results": {"notes": ["The line at 75 cm⁻¹ is 70% as strong as the strongest, so the calculation's error could make them change places.", "In the vibration at 148 cm⁻¹, with the largest move of an atom taken as 0.1 Å, the first-order changes of length include 0.00 to +0.02 Å for Ag–Sb (2.81 to 3.12 Å long, and changing most at 3.12) and −0.08 to +0.06 Å for Ca–Sb (3.18 to 3.49 Å long, and changing most at 3.49).", "With a least direct gap of only 0.86 eV in r²SCAN+rVV10, the Raman strengths are rough, and in our test a gap of 1.2 eV gave ZnO the wrong strongest line. They grow fast as a gap narrows, so any error in the gap shows in them, and a laser of 2.33 eV that is near the real gap, or above it, gives other strengths, by resonance.", "The remaining notes are on the crystal's structure and ground state.", "The crystal lies 6 meV per atom above another structure of this formula, one built by analogy with a form of CaAgAs, in space group P-62m.", "In r²SCAN+rVV10, a gap as narrow as this crystal's is often half the real one, or less."]}, "run_times": {"this_property": ["r²SCAN+rVV10 finite-difference Γ-point phonons with their ground state (6 atoms, 196 k-points): 18 s on 16 vCPUs (AMD EPYC).", "r²SCAN DFPT permittivity and Born charges with their ground state (6 atoms, 196 k-points, 2,025-point k-mesh for the density and further k-points of its own for the field's response): 3.0 min on 4 vCPUs (AMD EPYC).", "r²SCAN DFPT Raman tensors and χ⁽²⁾ with their ground state (6 atoms, 75 k-points, 1,764-point k-mesh for the density and further k-points of its own for the field's response): 6.8 min on 16 vCPUs (AMD EPYC).", "Together these used 2.1 vCPU-hours."]}}